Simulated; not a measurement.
{"formula": "Hf3RuN", "space_group": "Cmcm", "property": "Mössbauer parameters", "of": {"nucleus": "99Ru"}, "method": {"name": "r²SCAN", "program": "dft", "known_error": "In our tests its isomer shifts missed 11 measured ones by 0.06 mm/s on average, of a range of 1.9."}, "notes": ["The parameters are for atoms at rest. Velocities are for the γ ray of 89.4 keV. The coupling is eQVzz, for the excited level's tabulated quadrupole moment Q of +231 mb (Stone, IAEA, INDC(NDS)-0833, 2021).", "The isomer shift is against Ru metal, from the density at the nucleus by a straight line that is fitted to the measured shifts of 11 sites. Four of those are complex ions, which we calculated in salts of our own choice. We haven't compared this nucleus's calculated couplings with measured ones.", "Spin–orbit coupling is left out, which can move the gradients at and beside Hf. In our tests it moved some heavy elements' by next to nothing, and Bi's in Bi₂Se₃ by over half."], "values": {"sites": {"Ru": {"isomer_shift_mm_per_s": 0.14, "quadrupole_coupling_mm_per_s": 0.6, "Vzz_1e21_V_per_m2": 7.74, "asymmetry": 0.69, "Vzz_axis": "along a"}}}, "structure": {"cell": {"a": 3.25, "b": 11.496, "c": 8.665}, "sites": [["Hf", "4c", 0, 0.055, 0.25], ["Hf", "8f", 0, 0.3682, 0.0583], ["Ru", "4c", 0, 0.7432, 0.25], ["N", "4a", 0, 0, 0]], "relaxed_in": "r²SCAN", "starting_structure": "a calculated one, made by putting other elements into a structure from the Materials Project or the Crystallography Open Database and relaxing it with the learned potential PET-OMat"}, "ground_state": {"method": "r²SCAN", "program": "dft", "energy_above_hull_meV_per_atom": 62, "magnetic_order": "none"}, "notes_on_the_results": {"notes": ["By Löwdin's projections, Ru's d orbitals hold 7.39 electrons, and dxy + dx²−y² − (dxz + dyz)/2 − dz² is +0.02, with z along the axis of Vzz. These counts move charge from anions to cations, so they compare only between sites with like neighbours, and to about 0.03 electron. A positive imbalance makes Vzz more positive, but uneven p orbitals, which aren't counted, often outweigh it."]}, "run_times": {"this_property": ["r²SCAN single point with electric field gradients, 2 runs (10 atoms): 18 s (1,176 k-points) and 56 s (2,430 k-points) on 16 vCPUs.", "r²SCAN single point (10 atoms, 600 k-points): 69 s on 4 vCPUs (Intel Xeon).", "Together these used 24 vCPU-minutes."]}}